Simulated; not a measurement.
{"formula": "ZrPd6Pt2", "space_group": "C2/m", "property": "Bader charges", "method": {"name": "r²SCAN, with Bader's analysis of the density", "program": "our DFT code", "known_error": "In our tests on over 100 crystals, our DFT code's and VASP's mean charges of an element differed by 0.01 e in the median, and by about 0.3 e at most, in perchlorates, where our DFT code's match a calculation with all the electrons."}, "notes": ["Sites are numbered by element in the order of the structure's list, and are given only where an element's atoms differ by 0.05 e or more.", "A Bader charge is not an oxidation state: in a salt it's usually smaller, and in an alloy it also counts how the atoms share the space.", "Our own script averages the atoms' charges, and gives any maximum of the density on a bond between two like atoms of a non-metal or metalloid to those atoms.", "Electrons between the atoms, as in an electride, count as an atom's unless the density has a maximum there.", "The values leave out spin–orbit coupling."], "values": {"mean_charges_e": {"Zr": 1.88, "Pd": -0.13, "Pt": -0.55}, "charges_of_unlike_sites_e": {"Pd1": -0.09, "Pd2": -0.3, "Pd3": 0.0}, "mean_basin_volumes_Å3": {"Zr": 11.8, "Pd": 15.4, "Pt": 18.0}}, "structure": {"cell": {"a": 8.834, "b": 3.998, "c": 8.329, "beta": 107.93}, "sites": [["Zr", "2a", 0, 0, 0], ["Pd", "4i", 0.001, 0, 0.6686], ["Pd", "4i", 0.3333, 0, 0.1151], ["Pd", "4i", 0.3337, 0, 0.4469], ["Pt", "4i", 0.3342, 0, 0.7787]], "relaxed_in": "r²SCAN", "starting_structure": "a calculated one from the Alexandria database"}, "ground_state": {"method": "r²SCAN", "program": "our DFT code", "energy_above_hull_meV_per_atom": 31, "magnetic_order": "none"}, "notes_on_the_results": {"notes": ["The remaining notes are on the crystal's structure and ground state.", "The crystal lies 31 meV per atom above another structure of this formula, one built by analogy with a form of ZrPd₆Au₂, in space group P4_2/mnm."]}, "run_times": {"this_property": ["Our DFT code, r²SCAN single point with Bader charges (9 atoms, 675 k-points): 24 s on 16 vCPUs (Intel Xeon)."]}}